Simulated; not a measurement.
{"formula": "Sr7CaMn5Ti3O24", "space_group": "Cm", "property": "effective masses", "method": {"name": "r²SCAN+U without spin–orbit coupling or phonons, as the bare bands' conductivity masses, averaged over each edge's carriers at 300 K", "program": "The DFT code and BoltzTraP2 26.3.1", "known_error": "We have no test on magnets, whose masses depend strongly on the functional and the U."}, "notes": ["A carrier's mass is the harmonic mean over directions.", "The distance to the next band is the least at one k-point, among the states within 0.1 eV of the edge.", "A density-of-states mass is that of one band with both spins which would hold as many carriers.", "The moments are held in their order, which a real crystal may have lost at 300 K. Another order, even of nearly the same energy, can halve or double a heavy mass.", "Values are capped at 50 mₑ. A heavier mass is only rough, and the interpolation's noise can make it far too light.", "The calculated cell is nearly 4 copies of a smaller one. That folds the bands, so the next band can be the same one, brought from another wavevector.", "These masses can depend strongly on the U, and with the same U two codes differed by a quarter in one of our tests. Real carriers in such a crystal may hop as small polarons, which are left out.", "The remaining notes are on the crystal's structure and ground state.", "In our tests on oxides, the gap in r²SCAN with a U missed measured ones by 0.5 eV on average, and was about as often too wide as too narrow.", "r²SCAN+U can choose the wrong magnetic order, or give one to a crystal that really has none."], "caution": "Some of these results are doubtful; see the notes after them.", "values": {"electron_mass_mₑ": 0.45, "electron_masses_by_direction_mₑ": {"along a": 0.29, "along b": 0.31, "along c": "over 50"}, "electron_density_of_states_mass_mₑ": 1.3, "effective_density_of_conduction_states_at_300_K_per_cm3": 3.6e+19, "distance_to_the_next_conduction_band_of_its_spin_eV": 0.16, "distance_to_the_conduction_bottom_of_the_other_spin_eV": 0.0, "hole_mass_mₑ": 1.7, "hole_masses_by_direction_mₑ": {"along b": 1.1, "along a": 1.1, "along c": 26}, "hole_density_of_states_mass_mₑ": 2.1, "effective_density_of_valence_states_at_300_K_per_cm3": 7.5e+19, "distance_to_the_next_valence_band_of_its_spin_eV": 0.01, "distance_to_the_valence_top_of_the_other_spin_eV": 0.06}, "structure": {"cell": {"a": 10.866, "b": 10.842, "c": 7.648, "beta": 90.02}, "sites": [["Sr", "2a", 0, 0, 0], ["Sr", "2a", 0.0002, 0, 0.4923], ["Sr", "2a", 0.4961, 0, 0.0009], ["Sr", "4b", 0.2487, 0.2481, 0.0004], ["Sr", "4b", 0.2484, 0.2486, 0.4928], ["Ca", "2a", 0.4959, 0, 0.4879], ["Mn", "2a", 0.2491, 0, 0.2473], ["Mn", "2a", 0.2489, 0, 0.7458], ["Mn", "2a", 0.7476, 0, 0.2474], ["Mn", "4b", 0.4982, 0.2492, 0.2473], ["Ti", "2a", 0.7476, 0, 0.7449], ["Ti", "4b", 0.498, 0.2487, 0.7451], ["O", "2a", 0.2391, 0, 0.9984], ["O", "2a", 0.2647, 0, 0.4958], ["O", "2a", 0.7639, 0, 0.4916], ["O", "2a", 0.7327, 0, 1.0024], ["O", "4b", 0.1204, 0.3774, 0.2693], ["O", "4b", 0.1215, 0.3762, 0.7291], ["O", "4b", 0.1242, 0.125, 0.2577], ["O", "4b", 0.1257, 0.1231, 0.7367], ["O", "4b", 0.3717, 0.1226, 0.7554], ["O", "4b", 0.3727, 0.3743, 0.2305], ["O", "4b", 0.3729, 0.3742, 0.7606], ["O", "4b", 0.3741, 0.1239, 0.2387], ["O", "4b", 0.4865, 0.252, 0.4918], ["O", "4b", 0.5104, 0.2464, 1.0021]], "relaxed_in": "r²SCAN+U (U = 1.7 eV on Mn and 1.4 eV on Ti)", "starting_structure": "a calculated one from the Materials Project"}, "ground_state": {"method": "r²SCAN+U", "program": "dft", "energy_above_hull_meV_per_atom": 27, "magnetic_order": "ferrimagnetic", "kind_of_order_is_decided_in_this_method": false}, "notes_on_the_results": {"notes": ["Electrons: 0.29 mₑ along a, 0.31 along b and 520 along c, with a harmonic mean of 0.45. Their density-of-states mass, that of one band with both spins which would hold as many carriers as all their valleys do, is 1.26 mₑ. At the edge's own wavevector, the next band of its spin lies 0.54 eV higher. Among the states within 0.1 eV of the edge, that vertical distance falls to about 0.16 eV. The other spin's edge lies at about the same level.", "The gap of these bands, 0.78 eV, is well under HSE06's, 1.80, but HSE06 can overstate the gaps of such compounds, so either may be the nearer.", "The remaining notes are on the crystal's structure and ground state.", "The magnetic order is undecided, since the lowest states are too close to rank with confidence.", "In rougher runs, whose k-points may differ, another magnetic order lies only 1.5 meV per Mn above the one that is given, and has a gap in r²SCAN+U that is about 0.3 eV narrower."]}, "run_times": {"this_property": ["r²SCAN+U single point with band energies, 9 runs (40 atoms, 96 k-points, spin-polarised): from 68 s (bands at 1 k-point) to 6.2 min (bands at 258 k-points) on 16 vCPUs, summing to 41 min.", "BoltzTraP2, band interpolation and Boltzmann transport (40 atoms, 19 bands, 797 irreducible k-points): 26 s on 4 vCPUs (AMD EPYC).", "Together these used 11 vCPU-hours."]}}